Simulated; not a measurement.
{"formula": "YPd4Au", "space_group": "F-43m", "property": "orbital make-up of the electronic states", "method": {"name": "r²SCAN, with Löwdin's projections of the states", "program": "our DFT code", "known_error": "In our tests on 61 crystals, our DFT code and VASP agreed within 0.05 eV on a centre and 1 point on a share nine times in ten, but another choice of orbitals often changes a share by 10 to 60% of itself, and typically moves a centre by 0.1 eV, or by 0.3 for an early metal's d and 0.7 for a metal's p."}, "notes": ["Our DFT code projects the states on free atoms' orbitals, made orthogonal by Löwdin's method, and our own script averages over energy, so counts and shares are approximate.", "A shell's centre is the mean energy of the middle 80% of its filled states, over all its element's atoms, and its marks are the means around their 10% and 90% points. Its count includes its share of the bonds, so a formally empty shell has one too.", "Energies are from the Fermi level, and states are counted down to −12 eV, or −17 for Y 4d. A shell may have gaps between its marks, so its centre is a mean and needn't be a level. Weight in a distant band can pull a mark far out, and the centre too.", "Densities of states are of both spins, and are converged to about 5%, except beside narrow peaks and in dips. Those at the Fermi level are averaged over about 0.1 eV, so beside a steep edge they take in its tail.", "The rest of the states lies in shells that aren't named, such as most elements' outer s, or in no orbital, as between the atoms. Most metals' empty p shells aren't projected on, so their neighbours' counts and shares take in part of that weight.", "The d shell of Y is wide enough to take in part of the neighbours' states, so its weight in the filled states and at the Fermi level can be too high.", "These states are calculated without spin–orbit coupling, which would split Au 5d."], "values": {"filled_shells": {"Y 4d": {"electrons_per_atom": 1.9, "centre_eV": -2.47, "lower_mark_eV": -5.0, "upper_mark_eV": -0.3}, "Pd 4d": {"electrons_per_atom": 9.3, "centre_eV": -2.68, "lower_mark_eV": -4.7, "upper_mark_eV": -0.9}, "Au 5d": {"electrons_per_atom": 9.7, "centre_eV": -3.76, "lower_mark_eV": -4.8, "upper_mark_eV": -1.8}}, "states_at_the_fermi_level_per_eV_per_atom": 0.5, "mean_states_per_eV_per_atom_in_ranges_from_the_fermi_level": {"−1.5 to 0 eV": 1.31, "−0.3 to 0 eV": 0.7, "0 to 0.3 eV": 0.46, "0 to 1.5 eV": 0.31}, "shares_at_the_fermi_level_percent": {"Pd 4d": 68, "Y 4d": 12, "Au 5d": 2, "the rest": 18}, "states_at_the_fermi_level_per_eV_per_atom_of_its_element": {"Y 4d": 0.37, "Pd 4d": 0.51, "Au 5d": 0.065}}, "structure": {"cell": {"a": 7.468}, "sites": [["Y", "4a", 0, 0, 0], ["Pd", "16e", 0.6246, 0.6246, 0.6246], ["Au", "4c", 0.25, 0.25, 0.25]], "relaxed_in": "r²SCAN", "starting_structure": "a calculated one from the Alexandria database"}, "ground_state": {"method": "r²SCAN", "program": "our DFT code", "energy_above_hull_meV_per_atom": 24, "magnetic_order": "none"}, "notes_on_the_results": {"notes": ["Within 1.5 eV of the Fermi level the density of states, per eV and atom and averaged over about 0.1 eV, is highest (2.53) at −1.40 eV. It stays above half of that from −2.03 to −0.93 eV, which reaches beyond those 1.5 eV. Within 1.5 eV of the Fermi level it is lowest (0.17) at +0.60 eV."]}, "run_times": {"this_property": ["Our DFT code, r²SCAN single point with density of states (6 atoms, 8×8×8 k-mesh, 15×15×15 k-mesh for the density of states): 25 s on 4 vCPUs (AMD EPYC)."]}}